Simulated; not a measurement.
{"step": "SiHI2* → SiI2* + H*", "face": "ZrSi₂(021)", "about": "Part of a network of reactions for the thermal atomic layer deposition of ZrSi2 on itself. The slab was cut from the crystal at rev-vdW-DF2's lattice (a = 3.698, b = 14.789, c = 3.674 Å), and is 8.9 Å thick, with its lowest 56% of atoms held and Si outermost. In rev-vdW-DF2 it had the lowest surface energy, by only 2.8%, of 36 endings of 9 low-index faces that aren't polar, each in its smallest cell, at chemical potentials midway between those of the film's equilibria with its two neighbouring solids. In rev-vdW-DF2's tests of this slab with Cl, CO and an adatom, a finer k-mesh than the energies' moved an energy of adsorption by up to 0.02 eV (1.3%), a wider cell (where the site was the same) by 0.03 eV (2.3%), and more held layers by 0.10 eV (7.1%), where the percentages are of those energies' mean size. By rev-vdW-DF2's static energies this ending would take up more Si even at the film's Si-poor limit, so a lone fragment here binds to a face that would probably be partly covered.", "method": "Plane-wave PAW DFT in our DFT code. rev-vdW-DF2 made the structures and vibrations, from starts that learned potentials proposed, and r²SCAN+rVV10, optB88-vdW and RPBE are single points on those structures. optB88-vdW is close kin to rev-vdW-DF2, so their agreement shows little, and RPBE has no dispersion, so it binds large fragments too weakly. A star marks what is adsorbed. Each fragment is alone in its cell on a clean face, where a film that grows is crowded and rough. Energies are electronic, with no zero-point energy unless they say so. The slab is Zr18Si36, with its lowest 30 atoms held, in a cell of 0.92 nm² by 25 Å, with a dipole correction. Its k-mesh is 2×2 shifted for structures and 3×3 for energies, which are extrapolated from a Gaussian smearing of 0.2 eV. Each energy had a search for lower electronic states. rev-vdW-DF2's also tested for a magnet, and the other methods have spin only where it found one. Wavenumbers are with the slab held still, so by the reduced mass the stretch of a bond to one of its atoms is too low, by up to about half where that atom is much the lighter. Reactants and products are each at their lowest found, and apart, from runs that aren't among those timed here. Atoms count as bonded within 1.22 times the sum of their covalent radii plus 0.1 Å, and hollows of different stacking aren't told apart.", "search": "The learned potential PET-MAD began 18 scans and 40 guesses with the bonds half made, and refined the lowest, which it also tried at 24 other places. Another learned potential climbed from 32 copies of the lowest tops. DFT tried 4 of the lowest paths, and a lower one may exist. Moves between sites and conformers are taken to be faster than the step. One calculator jumped between all these structures, which is the likely cause of any warning on its trajectory's energy.", "known_errors": ["Against 15 barriers of small molecules on Ru, Rh, Ir and NiAl, derived from measurements (three are those of functionals that match molecular beams, one of them RPBE), the mean absolute error was 0.41 eV (46% of the mean size) in rev-vdW-DF2, 0.50 (55%) in r²SCAN+rVV10, 0.35 (39%) in optB88-vdW and 0.16 (18%) in RPBE. On average rev-vdW-DF2 put the 7 from the gas 0.56 eV (77%) too low, the 5 splittings on the surface 0.29 eV (31%) too low and the 3 recombinations 0.28 eV (22%) too high. In rev-vdW-DF2, 29 differences between them of over 0.2 eV (0.87 on average) were 58% off, and 86% had the right sign. So rev-vdW-DF2 missed our pass mark (0.2 eV and 25%, with differences under 50% off and 85% right in sign). RPBE met it. Trends between faces are barely tested. No measured case had a halogen, a precursor or a large ligand, or was on Mo or a silicide.", "A random 162 steps were searched again on PET-MAD alone, about three times as hard and from another seed. In rev-vdW-DF2 its top was over 0.1 eV lower (about 14% of a typical barrier) in 24, and that much higher in 11. Only 10 of the lower ones were converged saddles that lead to the products, and those were at most 0.5 eV lower.", "As a test of the program alone, VASP made r²SCAN+rVV10 single points on the same structures for 1099 steps of smaller fragments without spin. Its barriers differed from our DFT code's by a mean 0.004 eV (0.6% of their mean size), and by at most 0.03."], "outcome": "The top is a saddle that was converged on DFT's forces, with a negative curvature along its mode. DFT relaxations from its two sides gave the structures before and after it. Those could stop at 0.05 eV/Å, so either may be a shelf and no true minimum.", "top_above_the_reactants_eV": {"r²SCAN+rVV10": 0.57, "optB88-vdW": 0.49, "RPBE": 0.52}, "reaction_energy_eV": {"rev-vdW-DF2": -0.45, "r²SCAN+rVV10": -0.45, "optB88-vdW": -0.35, "RPBE": -0.36, "range": "0.10 eV, 25% of their mean size (0.10 eV without RPBE)", "signs": "agree"}, "rates": {"about": "By transition-state theory, at kT/h over the highest in free energy of the top and the two sides, with no tunnelling, diffusion or count of equivalent paths. Where two fragments meet, a constant is per site, and is to be multiplied by both coverages. The adsorbate's atoms vibrate harmonically on a rigid slab, with imaginary modes and those under 50 cm⁻¹ raised to that, which understates the entropy of what is loosely bound.", "°C": [200, 300, 400], "forward": {"rev-vdW-DF2_zero_point_change_to_the_top_eV": -0.07, "rev-vdW-DF2_prefactor_over_the_top_at_300_°C_per_s": "4.4e+12", "log10_rate_constant_per_s": {"rev-vdW-DF2": [8.4, 9.2, 9.7], "r²SCAN+rVV10": [7.3, 8.3, 9.0], "optB88-vdW": [8.1, 8.9, 9.5], "RPBE": [7.8, 8.7, 9.3], "range": [1.1, 0.9, 0.7], "range_without_RPBE": [1.1, 0.9, 0.7]}}, "backward": {"rev-vdW-DF2_zero_point_change_to_the_top_eV": -0.04, "rev-vdW-DF2_prefactor_over_the_top_at_300_°C_per_s": "2.9e+12", "log10_rate_constant_per_s": {"rev-vdW-DF2": [3.0, 4.7, 5.8], "r²SCAN+rVV10": [2.0, 3.9, 5.2], "optB88-vdW": [3.8, 5.3, 6.4], "RPBE": [3.4, 5.0, 6.1], "range": [1.8, 1.4, 1.2], "range_without_RPBE": [1.8, 1.4, 1.2]}}}, "in_rev-vdW-DF2": {"apart": {"SiHI2*": "Si to 1 Si and 1 Zr; H to 1 Zr", "H*": "H to 1 Si and 1 Zr", "SiI2*": "Si to 2 Si and 1 Zr; I to 1 Zr"}, "along_the_path": {"before": {"parting_Si2–H3_Å": 1.56, "bonded": "Si to 1 Si and 1 Zr; H to 1 Zr"}, "top": {"eV_against_the_top_on_the_structures_mesh": 0.0, "parting_Si2–H3_Å": 2.23, "bonded": "Si to 1 Si and 1 Zr; H to 1 Si and 1 Zr"}, "after": {"eV_against_the_top_on_the_structures_mesh": -0.38, "parting_Si2–H3_Å": 3.0, "bonded": "I to 1 Si and 1 Zr; Si to 1 Si and 1 Zr; H to 1 Si and 2 Zr"}}, "at_the_top": {"bonds_to_the_slab_Å": {"Si2–Si(s)": [2.36], "Si2–Zr(s)": [2.74], "H3–Si(s)": [1.68], "H3–Zr(s)": [2.06]}, "own_bonds_Å": {"I1–Si2": 2.5, "Si2–I4": 2.5}, "bader_charge_e": -0.79, "bader_charges_e": {"I1": -0.44, "Si2": 0.62, "H3": -0.53, "I4": -0.44}, "work_function_eV": {"clean": 4.95, "with_it": 5.06}, "d_band_centre_of_the_bonded_atoms_when_clean_eV": 1.3, "largest_move_of_a_slab_atom_Å": 0.16, "wavenumbers_cm-1": "22i 18 27 50 53 106 156 223 335 371 952 1141", "structure_Å": "I1 0.00 0.00 2.80; Si2 0.90 1.79 1.31; H3 0.11 3.72 0.52; I4 2.27 3.29 2.76; Zr(s) -0.17 2.51 -1.11; Si(s) 2.20 0.93 -0.46; Si(s) -0.73 5.10 0.03"}}, "run_times": ["a search for a fragment's poses with the learned potential PET-MAD (58 atoms): 195 s on 16 vCPUs (Intel Xeon).", "a search for a step's saddles with the learned potential PET-MAD (58 atoms): 307 s on 16 vCPUs (AMD EPYC).", "rev-vdW-DF2 search for a saddle and its ends in our DFT code, with the learned potential PET-MAD choosing the steps, 2 runs (58 atoms): 228 to 484 s each on 16 vCPUs (AMD EPYC).", "rev-vdW-DF2 relaxation of a slab in our DFT code (54 atoms): 18 s on 16 vCPUs (AMD EPYC).", "rev-vdW-DF2 single point on a slab in our DFT code, with a search for lower electronic states, 3 runs (54 to 58 atoms): 11 to 170 s each on 16 vCPUs (AMD EPYC, Intel Xeon).", "r²SCAN+rVV10 single point on a slab in our DFT code, with a search for lower electronic states, 2 runs (54 to 58 atoms): 63 to 105 s each on 16 vCPUs (AMD EPYC, Intel Xeon).", "optB88-vdW single point on a slab in our DFT code, with a search for lower electronic states, 2 runs (54 to 58 atoms): 33 to 50 s each on 16 vCPUs (Intel Xeon).", "RPBE single point on a slab in our DFT code, with a search for lower electronic states, 2 runs (54 to 58 atoms): 16 to 26 s each on 16 vCPUs (AMD EPYC, Intel Xeon).", "searches for saddles and their ends with a learned potential, and not DFT (58 atoms): 19 s on one shared H100.", "rev-vdW-DF2 force constants of an adsorbate by finite differences in our DFT code (58 atoms): 304 s on 16 vCPUs (Intel Xeon)."]}